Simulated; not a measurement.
{"formula": "Ba2Bi2CuMgF14", "space_group": "C2/c", "property": "magnetic ground state among collinear orders", "method": {"name": "r²SCAN+U (U = 3 eV on Cu)", "program": "dft", "known_error": "It can choose the wrong order, or give one to a crystal that really has none, and on three antiferromagnets of divalent Cu in our tests, r²SCAN with a U made the strongest coupling 1.3 to 1.9 times the measured one. Its competing phases and elements may have used any of our builds. Put on one zero, their energies agreed within 0.13 meV per atom in nine of ten, but about one magnetic run in fifty ended in another state."}, "notes": ["The moments are spins alone, and a site's is that within a sphere whose radius is about 0.4 of its atom's shortest bond.", "A label such as F2 counts that element's sites, in the structure's order.", "The values with spin–orbit coupling rest on a further run, with no atom moved and the spins started along c. All the others leave it out.", "In our tests on five chlorides and bromides, the gap in r²SCAN with a U was up to 1.5 eV too narrow. We have tested no fluoride, whose gap may be several eV too narrow.", "Where Cu is beyond divalent, the gap and the moments can be false: r²SCAN with a U gave both to LaCuO₃, whose films are paramagnetic metals (Wang et al., arXiv:2504.07369, 2025)."], "caution": "Some of these results are doubtful; see the notes after them.", "values": {"magnetic_order": "ferromagnetic", "kind_of_order_is_decided_in_this_method": false, "net_moment_μB_per_formula_unit": 1.0, "magnetisation_T": 0.039, "site_moments_μB": {"Cu": 0.8, "F2": 0.05, "F3": 0.05}, "with_spin_orbit": {"sizes_of_spin_moments_μB": {"Cu": 0.8}, "net_spin_moment_μB_per_formula_unit": 1.0}, "without_it_on_the_same_k_points": {"sizes_of_spin_moments_μB": {"Cu": 0.8}, "net_spin_moment_μB_per_formula_unit": 1.0}}, "structure": {"cell": {"a": 14.325, "b": 5.152, "c": 16.393, "beta": 91.51}, "sites": [["Ba", "8f", 0.1821, 0.4189, 0.3687], ["Bi", "8f", 0.1062, 0.4585, 0.1206], ["Cu", "4a", 0, 0, 0], ["Mg", "4e", 0, 0.9478, 0.25], ["F", "8f", 0.0185, 0.3273, 0.8272], ["F", "8f", 0.0295, 0.1412, 0.395], ["F", "8f", 0.0718, 0.3126, 0.9828], ["F", "8f", 0.1025, 0.1785, 0.2365], ["F", "8f", 0.1399, 0.1751, 0.5565], ["F", "8f", 0.1764, 0.3223, 0.7204], ["F", "8f", 0.2432, 0.1059, 0.9012]], "relaxed_in": "r²SCAN+U (U = 3 eV on Cu)", "starting_structure": "a calculated one from the Materials Project"}, "ground_state": {"method": "r²SCAN+U", "program": "dft", "energy_above_hull_meV_per_atom": 64}, "notes_on_the_results": {"notes": ["The lowest orders that were compared lie within 1 meV per magnetic atom of each other, so in this method the crystal would order only below about 10 K, if at all, unless other pairs of spins couple more strongly.", "The magnetic order is undecided, since the lowest states are too close to rank with confidence. One of them has opposed spins and no net moment, and the values are for another.", "This is the lowest state found from 11 collinear starts. With the full k-points, and relaxed only where that promised a gain, the best other state, in which the share of Cu–Cu pairs that are opposed is none at 5.15 Å, none at 7.61 Å and all at 8.20 Å, lies within 0.1 meV per Cu of it.", "The electrons with a U may settle in several states, and this is the lowest that a search found in this cell."]}}